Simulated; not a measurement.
{"formula": "BaLaScO4", "space_group": "I4mm", "property": "orbital make-up of the electronic states", "method": {"name": "r²SCAN, with Löwdin's projections of the states", "program": "our DFT code", "known_error": "In our tests on 61 crystals, our DFT code and VASP agreed within 0.05 eV on a centre and 1 point on a share nine times in ten, but another choice of orbitals often changes a share by 10 to 60% of itself, and typically moves a centre by 0.1 eV, or by 0.3 for an early metal's d and 0.7 for a metal's p."}, "notes": ["Our DFT code projects the states on free atoms' orbitals, made orthogonal by Löwdin's method, and our own script averages over energy, so counts and shares are approximate.", "A shell's centre is the mean energy of the middle 80% of its filled states, over all its element's atoms, and its marks are the means around their 10% and 90% points. Its count includes its share of the bonds, so a formally empty shell has one too.", "What a shell has below the lowest energy that is counted, as in the 2s bands of N, O and F, is left out, so its count can be short.", "Energies are from the valence-band top, and states are counted down to −12 eV, or −17 for Ba 5p. A shell may have gaps between its marks, so its centre is a mean and needn't be a level. Weight in a distant band can pull a mark far out, and the centre too.", "The shares of the highest filled and the lowest empty state are means over any states that are degenerate with them. Those within 0.3 eV can differ, since a flatter band nearby can outweigh that state.", "The rest of the states lies in shells that aren't named, such as most elements' outer s, or in no orbital, as between the atoms. Most metals' empty p shells aren't projected on, so their neighbours' counts and shares take in part of that weight.", "The empty d shell of Ba is projected on for the shares, and not for the counts.", "The d shells of Ba, La and Sc are wide enough to take in part of the neighbours' states, so their weight in the filled states can be too high.", "The f shell of La is empty in the free atom, so its count is mixed in from other states, and its weight in the filled states depends much on the projection.", "r²SCAN puts the empty f levels of La too low, so their share of the lowest empty states can be too high.", "These states are calculated without spin–orbit coupling, which would split Ba 5p.", "The remaining notes are on the crystal's structure and ground state.", "The gap in r²SCAN is typically 20 to 30% too narrow, by our tests."], "structure": {"cell": {"a": 4.08, "c": 12.904}, "sites": [["Ba", "2a", 0, 0, 0], ["La", "2a", 0, 0, 0.2857], ["Sc", "2a", 0, 0, 0.6454], ["O", "2a", 0, 0, 0.4697], ["O", "2a", 0, 0, 0.8097], ["O", "4b", 0, 0.5, 0.1585]], "relaxed_in": "r²SCAN", "starting_structure": "a calculated one from the Alexandria database"}, "values": {"filled_shells": {"Ba 5p": {"electrons_per_atom": 5.9, "centre_eV": -10.46, "lower_mark_eV": -10.7, "upper_mark_eV": -9.2}, "La 5d": {"electrons_per_atom": 1.2, "centre_eV": -1.96, "lower_mark_eV": -3.2, "upper_mark_eV": -0.9}, "La 4f": {"electrons_per_atom": 0.2, "centre_eV": -1.25, "lower_mark_eV": -2.7, "upper_mark_eV": -0.4}, "Sc 3d": {"electrons_per_atom": 1.2, "centre_eV": -2.33, "lower_mark_eV": -3.4, "upper_mark_eV": -1.1}, "O 2p": {"electrons_per_atom": 5.0, "centre_eV": -1.51, "lower_mark_eV": -2.9, "upper_mark_eV": -0.4}}, "shares_within_0.3_eV_of_the_valence_band_top_percent": {"O 2p": 91, "La 5d": 1, "Ba 5d": 1, "La 4f": 1, "Sc 3d": 1, "the rest": 5}, "shares_within_0.3_eV_of_the_conduction_band_bottom_percent": {"La 5d": 42, "Ba 5d": 30, "La 4f": 22, "O 2p": 2, "the rest": 4}, "shares_of_the_highest_filled_state_percent": {"O 2p": 91, "La 5d": 2, "Ba 5d": 1, "the rest": 6}, "shares_of_the_lowest_empty_state_percent": {"La 5d": 43, "Ba 5d": 36, "La 4f": 16, "O 2p": 1, "the rest": 4}}, "ground_state": {"method": "r²SCAN", "program": "our DFT code", "energy_above_hull_meV_per_atom": 47, "magnetic_order": "none"}, "notes_on_the_results": {"notes": ["The highest energy at which Ba 5p holds most of the states is −10.29 eV, and the next band begins 6.60 eV above that."]}, "run_times": {"this_property": ["Our DFT code, r²SCAN single point with density of states, 2 runs (7 atoms, 7×7×7 k-mesh, 14×14×14 k-mesh for the density of states): 13 s each on 16 vCPUs (AMD EPYC).", "Of these, the runs added for the analysis of the shells (methods run: r²SCAN) used 3.5 vCPU-minutes.", "Of these, the runs added for the analysis of the band edges (methods run: r²SCAN) used 3.5 vCPU-minutes.", "A calculation may also rest on runs that weren't added for it."]}}